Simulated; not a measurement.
{"material": "Pb(111) on HfC(001) (rock salt structure)", "family": "metal films on conducting carbides and nitrides", "design": {"metal": "Pb(111)", "substrate": "HfC(001)"}, "interface": "Pb(111) on HfC(001) (rock salt structure)", "metal_structure": "fcc", "model": "A clean film on a clean face, at 0 K. It is strained to a common cell with at least six of its atoms to a layer, and never to a smaller one or a multiple of that, even where the two lattices match, so it usually meets the face at many different sites. The work of adhesion is the work to part them, or twice the metal's surface energy if that is less. The contact angle follows from it by the Young–Dupré equation.", "method": "r²SCAN+rVV10 with PAW at 450 eV, in the DFT code. The learned potential PET-MAD searched for the face's reconstruction and the film's placing, and DFT relaxed the lowest that it found, with the ceramic's lower half held and the film's outer layers rigid. There is no dipole correction. Each material's crystal and surface energy, and an insulator's band edges, were calculated once beforehand, and aren't among this design's timed runs.", "check_against_measurements": {"summary": "The work of adhesion was compared with published wetting, mostly read at second hand (Samsonov 1980, Xiao 1996, Nicholas 1998, Frage 2002, and others). Nearly all is of liquid drops, whose works were divided by 0.78, the median ratio of the liquids' measured tensions to the calculated surface energies. Only six pairs on these crystals were scored, too few for a verdict. Changes between Ag, Cu, Co and Ni on TiN were 0.89 J/m² off, against 1.68 for predicting none. The one change of substrate was 2.7 J/m² off, against a single doubtful angle for Co on ZrN, so the least change is supported only for a change of metal. On TiN and TiC, Ag, Cu, Co and Sn came out 0.5 to 1.2 J/m² too high. Pairs that reacted in the laboratory or were disputed were left out, though some are allowed here, such as Co on TiC. The angle was not scored, and the height is unchecked. Those six are all on the rock salt structure. Two that were found later, Cu on Mo₂C and Ag on Ti₂SnC, were missed by 0.1 and 0.2 J/m². The second was calculated to wet fully, so its value is just twice silver's surface energy. The other structures are unchecked, as are films of Sb, Bi and compounds.", "properties": {"work of adhesion": {"bar": "missed, with an error in a change of 1.30 J/m² where at most 0.45 was allowed, on 4 independent changes where 8 were needed", "least_change_taken_as_resolved": "1.5 J/m²"}}}, "known_limit": "The work to part is the strained film's, while the metal's surface energy is the unstrained one. The contact angle, the cap on the work of adhesion and any interface energy therefore mix the two, and may be biased where the strain changes the film's area by over 5%, as it does in this cell. The size of that bias wasn't calculated.", "work_of_adhesion_J_per_m2": 0.93, "work_to_part_J_per_m2": 1.04, "work_to_part_before_sides_relax_J_per_m2": 1.37, "work_to_part_by_PET_MAD_J_per_m2": 0.81, "given_back_as_sides_relax_J_per_m2": {"film": 0.32, "ceramic": 0.02}, "contact_angle_degrees": 0, "metal_surface_energy_J_per_m2": 0.47, "ceramic_surface_energy_mean_of_both_faces_J_per_m2": 2.18, "first_layer_above_highest_ceramic_atom_angstrom": 2.79, "first_layer_to_nearest_ceramic_atom": {"Pb–C": {"least_angstrom": 2.46, "mean_angstrom": 3.05, "film_atoms": 12, "film_atoms_near_the_least": 6, "near_means_within_angstrom": 0.35}, "Pb–Hf": {"least_angstrom": 3.14, "mean_angstrom": 3.33, "film_atoms": 12, "film_atoms_near_the_least": 9, "near_means_within_angstrom": 0.35}}, "in_the_top_angstrom_of_a_cell_of_the_bare_face": "1 C and 1 Hf", "area_angstrom2": 117.9, "film_principal_strains": [-0.0107, -0.0653], "angle_as_laid_between_film_shortest_in_plane_bond_and_face_shortest_repeat_degrees": 14.0, "k_mesh": [3, 2, 1], "structure_relaxed_by_PET_MAD": {"cell_angstrom": [[3.274, 9.822, 0.0], [-9.822, 6.548, 0.0], [0.0, 0.0, 30.014]], "elements": ["C", "C", "C", "C", "C", "C", "C", "C", "C", "C", "C", "Hf", "Hf", "Hf", "Hf", "Hf", "Hf", "Hf", "Hf", "Hf", "Hf", "Hf", "C", "C", "C", "C", "C", "C", "C", "C", "C", "C", "C", "Hf", "Hf", "Hf", "Hf", "Hf", "Hf", "Hf", "Hf", "Hf", "Hf", "Hf", "C", "C", "C", "C", "C", "C", "C", "C", "C", "C", "C", "Hf", "Hf", "Hf", "Hf", "Hf", "Hf", "Hf", "Hf", "Hf", "Hf", "Hf", "C", "C", "C", "C", "C", "C", "C", "C", "C", "C", "C", "Hf", "Hf", "Hf", "Hf", "Hf", "Hf", "Hf", "Hf", "Hf", "Hf", "Hf", "Pb", "Pb", "Pb", "Pb", "Pb", "Pb", "Pb", "Pb", "Pb", "Pb", "Pb", "Pb", "Pb", "Pb", "Pb", "Pb", "Pb", "Pb", "Pb", "Pb", "Pb", "Pb", "Pb", "Pb", "Pb", "Pb", "Pb", "Pb", "Pb", "Pb", "Pb", "Pb", "Pb", "Pb", "Pb", "Pb", "Pb", "Pb", "Pb", "Pb", "Pb", "Pb", "Pb", "Pb", "Pb", "Pb", "Pb", "Pb"], "positions_angstrom": [[-4.911, 8.185, 5.5], [-4.911, 11.459, 5.5], [-4.911, 14.733, 5.5], [-1.637, 4.911, 5.5], [-1.637, 8.185, 5.5], [-1.637, 11.459, 5.5], [-4.911, 4.911, 5.5], [-8.185, 8.185, 5.5], [1.637, 4.911, 5.5], [1.637, 8.185, 5.5], [-1.637, 1.636, 5.5], [-6.548, 6.548, 5.581], [-6.548, 9.822, 5.581], [-6.548, 13.096, 5.581], [-3.274, 3.274, 5.581], [-3.274, 6.548, 5.581], [-3.274, 9.822, 5.581], [-3.274, 13.096, 5.581], [0.0, 0.0, 5.581], [0.0, 3.274, 5.581], [0.0, 6.548, 5.581], [0.0, 9.822, 5.581], [-6.548, 6.548, 7.819], [-6.548, 9.822, 7.819], [-6.548, 13.096, 7.819], [-3.274, 3.274, 7.819], [-3.274, 6.548, 7.819], [-3.274, 9.822, 7.819], [-3.274, 13.096, 7.819], [0.0, 0.0, 7.819], [0.0, 3.274, 7.819], [0.0, 6.548, 7.819], [0.0, 9.822, 7.819], [-4.911, 8.185, 7.819], [-4.911, 11.459, 7.819], [-4.911, 14.733, 7.819], [-1.637, 4.911, 7.819], [-1.637, 8.185, 7.819], [-1.637, 11.459, 7.819], [-4.911, 4.911, 7.819], [-8.185, 8.185, 7.819], [1.637, 4.911, 7.819], [1.637, 8.185, 7.819], [-1.637, 1.637, 7.819], [-4.91, 8.185, 10.158], [-4.91, 11.455, 10.146], [-4.912, 14.734, 10.146], [-1.636, 4.91, 10.166], [-1.64, 8.185, 10.15], [-1.636, 11.459, 10.143], [-4.909, 4.915, 10.158], [-8.186, 8.181, 10.159], [1.636, 4.903, 10.158], [1.636, 8.182, 10.145], [-1.633, 1.634, 10.15], [-6.546, 6.542, 10.117], [-6.547, 9.831, 10.116], [-6.549, 13.097, 10.098], [-3.269, 3.279, 10.104], [-3.272, 6.552, 10.12], [-3.267, 9.832, 10.114], [-3.271, 13.099, 10.098], [-0.006, -0.008, 10.115], [0.001, 3.273, 10.119], [-0.002, 6.547, 10.103], [0.002, 9.824, 10.099], [-6.553, 6.546, 12.449], [-6.546, 9.826, 12.45], [-6.551, 13.09, 12.422], [-3.272, 3.28, 12.434], [-3.27, 6.553, 12.454], [-3.268, 9.837, 12.446], [-3.272, 13.101, 12.423], [3.265, 9.808, 12.45], [-0.004, 3.27, 12.458], [-0.003, 6.544, 12.438], [-0.001, 9.824, 12.423], [-4.907, 8.206, 12.356], [-4.901, 11.5, 12.364], [-4.918, 14.695, 12.364], [-1.633, 4.912, 12.387], [-1.598, 8.202, 12.371], [-1.608, 11.492, 12.355], [-4.913, 4.881, 12.386], [-8.185, 8.17, 12.358], [-8.178, 11.491, 12.383], [1.613, 8.158, 12.361], [-1.669, 1.626, 12.371], [-8.062, 21.363, 16.216], [-6.32, 19.266, 14.914], [-3.446, 16.384, 14.961], [-11.457, 20.286, 15.72], [-9.42, 17.968, 15.413], [-6.716, 15.961, 14.959], [-4.795, 13.132, 15.456], [-12.886, 16.773, 14.952], [-6.883, 24.612, 15.46], [-4.72, 22.371, 15.74], [-3.07, 19.66, 14.959], [-10.011, 23.288, 14.898], [-8.173, 23.274, 18.824], [-5.912, 20.709, 18.691], [-3.809, 18.188, 18.684], [-11.446, 22.276, 18.468], [-9.281, 19.796, 18.766], [-7.066, 17.44, 18.26], [-4.896, 14.965, 18.572], [-12.598, 18.98, 18.61], [-10.376, 16.589, 18.336], [-8.137, 14.246, 18.729], [-2.721, 21.51, 18.465], [-10.437, 25.545, 18.274], [-8.339, 25.194, 21.654], [-6.156, 22.738, 21.654], [-3.974, 20.283, 21.654], [-1.791, 17.827, 21.654], [-9.431, 21.92, 21.654], [-7.248, 19.464, 21.654], [-5.065, 17.009, 21.654], [-2.882, 14.553, 21.654], [-10.522, 18.646, 21.654], [-8.339, 16.19, 21.654], [-6.156, 13.735, 21.654], [-3.974, 11.279, 21.654], [-7.612, 21.374, 24.514], [-5.429, 18.919, 24.514], [-3.246, 16.463, 24.514], [-10.886, 20.556, 24.514], [-8.703, 18.1, 24.514], [-6.52, 15.645, 24.514], [-4.338, 13.189, 24.514], [-11.977, 17.282, 24.514], [-6.52, 24.648, 24.514], [-4.338, 22.193, 24.514], [-2.155, 19.737, 24.514], [-9.794, 23.83, 24.514]]}, "structure_relaxed_by_DFT": {"cell_angstrom": [[3.274, 9.822, 0.0], [-9.822, 6.548, 0.0], [0.0, 0.0, 30.014]], "elements": ["C", "C", "C", "C", "C", "C", "C", "C", "C", "C", "C", "Hf", "Hf", "Hf", "Hf", "Hf", "Hf", "Hf", "Hf", "Hf", "Hf", "Hf", "C", "C", "C", "C", "C", "C", "C", "C", "C", "C", "C", "Hf", "Hf", "Hf", "Hf", "Hf", "Hf", "Hf", "Hf", "Hf", "Hf", "Hf", "C", "C", "C", "C", "C", "C", "C", "C", "C", "C", "C", "Hf", "Hf", "Hf", "Hf", "Hf", "Hf", "Hf", "Hf", "Hf", "Hf", "Hf", "C", "C", "C", "C", "C", "C", "C", "C", "C", "C", "C", "Hf", "Hf", "Hf", "Hf", "Hf", "Hf", "Hf", "Hf", "Hf", "Hf", "Hf", "Pb", "Pb", "Pb", "Pb", "Pb", "Pb", "Pb", "Pb", "Pb", "Pb", "Pb", "Pb", "Pb", "Pb", "Pb", "Pb", "Pb", "Pb", "Pb", "Pb", "Pb", "Pb", "Pb", "Pb", "Pb", "Pb", "Pb", "Pb", "Pb", "Pb", "Pb", "Pb", "Pb", "Pb", "Pb", "Pb", "Pb", "Pb", "Pb", "Pb", "Pb", "Pb", "Pb", "Pb", "Pb", "Pb", "Pb", "Pb"], "positions_angstrom": [[-4.911, 8.185, 5.5], [-4.911, 11.459, 5.5], [-4.911, 14.733, 5.5], [-1.637, 4.911, 5.5], [-1.637, 8.185, 5.5], [-1.637, 11.459, 5.5], [-4.911, 4.911, 5.5], [-8.185, 8.185, 5.5], [1.637, 4.911, 5.5], [1.637, 8.185, 5.5], [-1.637, 1.636, 5.5], [-6.548, 6.548, 5.581], [-6.548, 9.822, 5.581], [-6.548, 13.096, 5.581], [-3.274, 3.274, 5.581], [-3.274, 6.548, 5.581], [-3.274, 9.822, 5.581], [-3.274, 13.096, 5.581], [0.0, 0.0, 5.581], [0.0, 3.274, 5.581], [0.0, 6.548, 5.581], [0.0, 9.822, 5.581], [-6.548, 6.548, 7.819], [-6.548, 9.822, 7.819], [-6.548, 13.096, 7.819], [-3.274, 3.274, 7.819], [-3.274, 6.548, 7.819], [-3.274, 9.822, 7.819], [-3.274, 13.096, 7.819], [0.0, 0.0, 7.819], [0.0, 3.274, 7.819], [0.0, 6.548, 7.819], [0.0, 9.822, 7.819], [-4.911, 8.185, 7.819], [-4.911, 11.459, 7.819], [-4.911, 14.733, 7.819], [-1.637, 4.911, 7.819], [-1.637, 8.185, 7.819], [-1.637, 11.459, 7.819], [-4.911, 4.911, 7.819], [-8.185, 8.185, 7.819], [1.637, 4.911, 7.819], [1.637, 8.185, 7.819], [-1.637, 1.637, 7.819], [-4.91, 8.186, 10.146], [-4.909, 11.46, 10.132], [-4.913, 14.734, 10.134], [-1.637, 4.912, 10.157], [-1.638, 8.184, 10.136], [-1.637, 11.462, 10.128], [-4.91, 4.917, 10.149], [-8.186, 8.184, 10.145], [1.636, 4.907, 10.146], [1.636, 8.184, 10.128], [-1.636, 1.638, 10.132], [-6.546, 6.54, 10.108], [-6.55, 9.831, 10.106], [-6.552, 13.097, 10.1], [-3.27, 3.278, 10.107], [-3.272, 6.545, 10.11], [-3.269, 9.831, 10.105], [-3.273, 13.096, 10.101], [-0.006, -0.009, 10.104], [-0.001, 3.277, 10.11], [-0.005, 6.545, 10.106], [0.0, 9.822, 10.096], [-6.559, 6.539, 12.452], [-6.541, 9.829, 12.448], [-6.556, 13.092, 12.421], [-3.273, 3.28, 12.436], [-3.27, 6.55, 12.468], [-3.265, 9.833, 12.436], [-3.271, 13.101, 12.431], [3.258, 9.807, 12.445], [-0.003, 3.273, 12.46], [-0.001, 6.543, 12.436], [-0.003, 9.821, 12.422], [-4.908, 8.201, 12.349], [-4.904, 11.491, 12.361], [-4.922, 14.702, 12.359], [-1.636, 4.912, 12.4], [-1.614, 8.198, 12.358], [-1.615, 11.482, 12.352], [-4.913, 4.884, 12.387], [-8.186, 8.171, 12.345], [-8.182, 11.49, 12.381], [1.613, 8.162, 12.358], [-1.658, 1.623, 12.353], [-7.968, 21.431, 16.139], [-6.292, 19.233, 14.875], [-3.521, 16.4, 14.919], [-11.44, 20.452, 15.848], [-9.513, 18.053, 15.244], [-6.783, 15.909, 14.949], [-4.722, 13.097, 15.335], [-12.792, 16.798, 14.925], [-6.788, 24.628, 15.358], [-4.682, 22.308, 15.733], [-2.993, 19.65, 14.919], [-10.035, 23.345, 14.902], [-8.143, 23.428, 18.694], [-5.882, 20.748, 18.626], [-3.766, 18.252, 18.583], [-11.351, 22.399, 18.491], [-9.232, 19.823, 18.626], [-7.033, 17.463, 18.103], [-4.84, 15.081, 18.596], [-12.571, 19.034, 18.602], [-10.334, 16.683, 18.134], [-8.101, 14.351, 18.581], [-2.695, 21.61, 18.366], [-10.413, 25.677, 18.197], [-8.365, 25.154, 21.508], [-6.183, 22.698, 21.508], [-4.0, 20.243, 21.508], [-1.817, 17.787, 21.508], [-9.457, 21.88, 21.508], [-7.274, 19.424, 21.508], [-5.091, 16.969, 21.508], [-2.908, 14.513, 21.508], [-10.548, 18.606, 21.508], [-8.365, 16.15, 21.508], [-6.183, 13.694, 21.508], [-4.0, 11.239, 21.508], [-7.638, 21.334, 24.369], [-5.455, 18.878, 24.369], [-3.272, 16.423, 24.369], [-10.912, 20.516, 24.369], [-8.729, 18.06, 24.369], [-6.546, 15.604, 24.369], [-4.364, 13.149, 24.369], [-12.003, 17.241, 24.369], [-6.546, 24.608, 24.369], [-4.364, 22.152, 24.369], [-2.181, 19.697, 24.369], [-9.82, 23.79, 24.369]]}, "work_of_adhesion_is_capped": "The calculated work to part is larger than the metal's own work of cohesion, so the work of adhesion is the latter. The work to part is the interface's, and a margin of under about 0.1 J/m² doesn't settle which would break first.", "run_times": ["search of a film's placings with PET-MAD (136 atoms): 178 s on 16 vCPUs (AMD EPYC).", "r²SCAN+rVV10 relaxation of a slab, 5 runs (48 to 136 atoms): 55 to 818 s each on 16 vCPUs (AMD EPYC, Intel Xeon)."]}